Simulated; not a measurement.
{"series": "Capture at the (0/-1) level of Mn_Ga in wurtzite GaN, alone and with a neighbouring defect", "what_changes": "the neighbour", "about": "These values are gathered from the members' own records, and the series may have further members that aren't given here. A pair of members is compared in the methods that have both. The methods disagree on it if two put it in opposite orders, each by more than any stated margin, and it's otherwise too close to tell if one is within that margin. Signs are counted likewise. A percentage is null where the mean size is within the margin. Agreement between methods doesn't show that they're right.", "quantities": [{"quantity": "the level above the valence band, in eV", "methods_and_checks": ["DFT, in supercells of 120 to 224 sites, with the screened hybrid HSE06, r²SCAN with 1/ε∞ of exact exchange (DD-r²SCAN), the middle-range hybrid HISS and plain r²SCAN. Each has its own band edges and its own curves, along the line between the two charges' minima. A small v is a vacancy. HSE06's levels passed their lab check, missing 55 measured ones, mostly in Si, Ge and GaN, by 0.13 eV on average (10% of the gap), while HISS's and r²SCAN's failed it. HSE06's differences within a host missed by 0.14 eV, nearly their own mean size, its only three in oxides were about 0.4 eV too shallow, and no gate oxide or silicon nitride was checked."], "members": [{"member": "Mn_Ga", "HSE06": 1.61, "DD-r²SCAN": 1.76, "HISS": 1.68, "r²SCAN": 1.42}, {"member": "Mn_Ga–v_Ga", "note": "Its own record has further notes.", "HSE06": 1.42, "DD-r²SCAN": 1.71, "HISS": 1.85, "r²SCAN": 0.97}, {"member": "Mn_Ga–v_N", "HSE06": 3.08, "DD-r²SCAN": 3.3, "HISS": 3.63, "r²SCAN": 2.31}, {"member": "Li_Ga–Mn_Ga", "DD-r²SCAN": 1.4, "HISS": 1.23}, {"member": "Be_Ga–Mn_Ga", "HSE06": 1.32, "DD-r²SCAN": 1.48, "HISS": 1.36, "r²SCAN": 1.23}, {"member": "B_Ga–Mn_Ga", "HSE06": 1.66, "DD-r²SCAN": 1.79, "HISS": 1.71, "r²SCAN": 1.47}, {"member": "Mn_Ga–N_i", "note": "Its own record has further notes.", "HSE06": 2.36, "DD-r²SCAN": 2.61, "HISS": 2.75, "r²SCAN": 1.87}, {"member": "F_N–Mn_Ga", "note": "0 is never the stable charge. Its own record has further notes. In F_N–Mn_Ga(-1), F has left its site.", "HSE06": 2.91, "DD-r²SCAN": 3.19, "HISS": 3.43, "r²SCAN": 2.35}, {"member": "Mn_Ga–F_i", "note": "Its own record has further notes.", "HSE06": 1.05, "DD-r²SCAN": 1.23, "HISS": 1.12, "r²SCAN": 0.98}, {"member": "Mg_Ga–Mn_Ga", "HSE06": 1.32, "DD-r²SCAN": 1.47, "HISS": 1.31}, {"member": "Al_Ga–Mn_Ga", "HSE06": 1.61, "DD-r²SCAN": 1.75, "HISS": 1.68, "r²SCAN": 1.42}, {"member": "Mn_Ga–P_N", "note": "Its own record has further notes.", "HSE06": 2.32, "r²SCAN": 2.06}, {"member": "Ca_Ga–Mn_Ga", "HSE06": 1.35, "HISS": 1.34, "r²SCAN": 1.27}, {"member": "Mn_Ga–Sc_Ga", "note": "Its own record has further notes.", "HSE06": 1.63, "DD-r²SCAN": 1.78, "HISS": 1.71, "r²SCAN": 1.43}, {"member": "Mn_Ga–Zn_Ga", "HSE06": 1.33, "DD-r²SCAN": 1.48, "HISS": 1.32}, {"member": "As_N–Mn_Ga", "DD-r²SCAN": 2.66, "HISS": 2.66, "r²SCAN": 2.22}, {"member": "Cd_Ga–Mn_Ga", "HSE06": 1.3, "DD-r²SCAN": 1.45, "HISS": 1.29, "r²SCAN": 1.22}, {"member": "In_Ga–Mn_Ga", "HSE06": 1.74, "DD-r²SCAN": 1.88, "HISS": 1.81, "r²SCAN": 1.54}]}, {"quantity": "the mean of the two charges' relaxation energies, in eV", "methods_and_checks": ["DFT, in supercells of 120 to 224 sites, with the screened hybrid HSE06, r²SCAN with 1/ε∞ of exact exchange (DD-r²SCAN), the middle-range hybrid HISS and plain r²SCAN. Each has its own band edges and its own curves, along the line between the two charges' minima. A small v is a vacancy. These missed their lab check: 20 in HSE06, mostly in GaN, were too large by 0.17 eV on average (53% of their mean), as an offset and not a factor, though changes within a host were good to 28%."], "members": [{"member": "Mn_Ga", "HSE06": 0.69}, {"member": "Mn_Ga–v_Ga", "note": "Its own record has further notes. In HISS Mn_Ga–v_Ga(-1) changes its electronic state on the way to the conduction band, probably as its remaining hole hops to the carrier's atom.", "r²SCAN": 0.37}, {"member": "Mn_Ga–v_N", "HISS": 0.79, "r²SCAN": 0.66}, {"member": "Li_Ga–Mn_Ga", "HISS": 0.75, "r²SCAN": 0.62}, {"member": "Be_Ga–Mn_Ga", "DD-r²SCAN": 0.69, "HISS": 0.78, "r²SCAN": 0.63}, {"member": "B_Ga–Mn_Ga"}, {"member": "Mn_Ga–N_i", "note": "Its own record has further notes.", "HSE06": 0.99, "DD-r²SCAN": 1.03, "r²SCAN": 0.84}, {"member": "F_N–Mn_Ga", "note": "0 is never the stable charge. Its own record has further notes. In F_N–Mn_Ga(-1), F has left its site. HSE06's, DD-r²SCAN's and r²SCAN's rest on an extended curve.", "HSE06": 1.12, "DD-r²SCAN": 1.16, "HISS": 1.27}, {"member": "Mn_Ga–F_i", "note": "Its own record has further notes.", "HISS": 0.63}, {"member": "Mg_Ga–Mn_Ga", "HSE06": 0.66, "DD-r²SCAN": 0.65, "HISS": 0.69}, {"member": "Al_Ga–Mn_Ga", "HSE06": 0.69, "DD-r²SCAN": 0.69}, {"member": "Mn_Ga–P_N", "note": "Its own record has further notes."}, {"member": "Ca_Ga–Mn_Ga", "HSE06": 0.66, "DD-r²SCAN": 0.66}, {"member": "Mn_Ga–Sc_Ga", "note": "Its own record has further notes.", "HISS": 0.79}, {"member": "Mn_Ga–Zn_Ga", "HSE06": 0.65, "DD-r²SCAN": 0.63, "HISS": 0.67, "r²SCAN": 0.58}, {"member": "As_N–Mn_Ga", "HISS": 0.52}, {"member": "Cd_Ga–Mn_Ga", "HSE06": 0.65, "DD-r²SCAN": 0.64, "r²SCAN": 0.58}, {"member": "In_Ga–Mn_Ga", "HSE06": 0.69, "DD-r²SCAN": 0.69, "HISS": 0.77}]}, {"quantity": "the classical barrier to capturing an electron, in eV, where the level is in the gap and the curves give one under 2.5", "methods_and_checks": ["DFT, in supercells of 120 to 224 sites, with the screened hybrid HSE06, r²SCAN with 1/ε∞ of exact exchange (DD-r²SCAN), the middle-range hybrid HISS and plain r²SCAN. Each has its own band edges and its own curves, along the line between the two charges' minima. A small v is a vacancy. These missed their lab check: half of 16 in HSE06 were 0.12 to 2.3 eV where the measured activation energy is under 0.09, so a high one doesn't show that the real capture is slow."], "members": [{"member": "Mn_Ga", "r²SCAN": 0.04}, {"member": "Mn_Ga–v_Ga", "note": "Its own record has further notes. HSE06's is 0.6 to 1.2, by where the extension begins. DD-r²SCAN's and r²SCAN's rest on an extended curve. In HSE06 the range of the electron's barrier includes an extension from a point at which two orbitals seem to mix, which tends to be too high."}, {"member": "Mn_Ga–v_N", "DD-r²SCAN": 0.04, "HISS": 0.04}, {"member": "Li_Ga–Mn_Ga", "note": "HSE06's, DD-r²SCAN's and HISS's rest on an extended curve."}, {"member": "Be_Ga–Mn_Ga", "note": "HSE06's, DD-r²SCAN's, HISS's and r²SCAN's rest on an extended curve.", "r²SCAN": 0.07}, {"member": "B_Ga–Mn_Ga", "r²SCAN": 0.03}, {"member": "Mn_Ga–N_i", "note": "Its own record has further notes.", "HSE06": 0.0, "DD-r²SCAN": 0.06, "r²SCAN": 0.08}, {"member": "F_N–Mn_Ga", "note": "0 is never the stable charge. Its own record has further notes. In F_N–Mn_Ga(-1), F has left its site.", "DD-r²SCAN": 0.09, "HISS": 0.08}, {"member": "Mn_Ga–F_i", "note": "Its own record has further notes."}, {"member": "Mg_Ga–Mn_Ga", "note": "DD-r²SCAN's and HISS's rest on an extended curve.", "r²SCAN": 0.09}, {"member": "Al_Ga–Mn_Ga", "r²SCAN": 0.04}, {"member": "Mn_Ga–P_N", "note": "Its own record has further notes.", "HSE06": 0.07, "r²SCAN": 0.01}, {"member": "Ca_Ga–Mn_Ga", "r²SCAN": 0.09}, {"member": "Mn_Ga–Sc_Ga", "note": "Its own record has further notes.", "HSE06": 0.24, "HISS": 0.67, "r²SCAN": 0.04}, {"member": "Mn_Ga–Zn_Ga", "note": "HSE06's, DD-r²SCAN's and HISS's rest on an extended curve."}, {"member": "As_N–Mn_Ga", "HSE06": 0.03, "r²SCAN": 0.05}, {"member": "Cd_Ga–Mn_Ga", "note": "HISS's rests on an extended curve."}, {"member": "In_Ga–Mn_Ga", "r²SCAN": 0.02}]}, {"quantity": "the classical barrier to capturing a hole, in eV, where the level is in the gap and the curves give one under 2.5", "methods_and_checks": ["DFT, in supercells of 120 to 224 sites, with the screened hybrid HSE06, r²SCAN with 1/ε∞ of exact exchange (DD-r²SCAN), the middle-range hybrid HISS and plain r²SCAN. Each has its own band edges and its own curves, along the line between the two charges' minima. A small v is a vacancy. These missed their lab check: half of 16 in HSE06 were 0.12 to 2.3 eV where the measured activation energy is under 0.09, so a high one doesn't show that the real capture is slow."], "members": [{"member": "Mn_Ga", "note": "HSE06's, DD-r²SCAN's and r²SCAN's rest on an extended curve."}, {"member": "Mn_Ga–v_Ga", "note": "Its own record has further notes. HISS's rests on an extended curve. In HSE06 the carrier moves to other atoms on the way to the valence band, and the curves follow it."}, {"member": "Mn_Ga–v_N"}, {"member": "Li_Ga–Mn_Ga", "note": "DD-r²SCAN's rests on an extended curve."}, {"member": "Be_Ga–Mn_Ga", "note": "HSE06's, DD-r²SCAN's, HISS's and r²SCAN's rest on an extended curve."}, {"member": "B_Ga–Mn_Ga", "note": "HSE06's, DD-r²SCAN's, HISS's and r²SCAN's rest on an extended curve."}, {"member": "Mn_Ga–N_i", "note": "Its own record has further notes. HSE06's and r²SCAN's rest on an extended curve."}, {"member": "F_N–Mn_Ga", "note": "0 is never the stable charge. Its own record has further notes. In F_N–Mn_Ga(-1), F has left its site. HSE06's is 0.9 to 1.5, by where the extension begins. HISS's rests on an extended curve. In HSE06 the range of the hole's barrier includes an extension from a point at which two orbitals seem to mix, which tends to be too high."}, {"member": "Mn_Ga–F_i", "note": "Its own record has further notes. HSE06's, DD-r²SCAN's, HISS's and r²SCAN's rest on an extended curve."}, {"member": "Mg_Ga–Mn_Ga", "note": "HSE06's, DD-r²SCAN's, HISS's and r²SCAN's rest on an extended curve."}, {"member": "Al_Ga–Mn_Ga", "note": "HSE06's, DD-r²SCAN's, HISS's and r²SCAN's rest on an extended curve."}, {"member": "Mn_Ga–P_N", "note": "Its own record has further notes."}, {"member": "Ca_Ga–Mn_Ga", "note": "HSE06's, DD-r²SCAN's, HISS's and r²SCAN's rest on an extended curve."}, {"member": "Mn_Ga–Sc_Ga", "note": "Its own record has further notes. HSE06's, DD-r²SCAN's, HISS's and r²SCAN's rest on an extended curve.", "HISS": 0.52}, {"member": "Mn_Ga–Zn_Ga", "note": "HSE06's, DD-r²SCAN's, HISS's and r²SCAN's rest on an extended curve."}, {"member": "As_N–Mn_Ga"}, {"member": "Cd_Ga–Mn_Ga", "note": "HSE06's, DD-r²SCAN's, HISS's and r²SCAN's rest on an extended curve."}, {"member": "In_Ga–Mn_Ga", "note": "HSE06's, DD-r²SCAN's, HISS's and r²SCAN's rest on an extended curve."}]}]}